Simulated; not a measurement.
{"formula": "CsRa2Cr2F11", "space_group": "I4/mmm", "property": "refractive index and optical absorption", "method": {"name": "r²SCAN+U by independent particles, moved to HSE06's gap, without excitons, local fields, phonons or spin–orbit coupling", "program": "dft", "known_error": "We have no test on magnets, and in our tests on 54 other crystals with direct gaps over 1.2 eV, it missed the refractive index measured below the gap by 3% on average."}, "notes": ["In a magnet one shift for all transitions is crude, and those within an ion's own shell, which colour many such crystals, are missing.", "The onsets share the error of HSE06's gap. In our tests on 44 magnetic insulators of 3d metals, HSE06 missed the measured gap, mostly an edge of absorption, by 0.7 eV on average, and was usually too wide.", "Coordinates of k are in the reciprocal axes of the conventional cell.", "The remaining notes are on the crystal's structure and ground state.", "Nearly all the compounds of Ra from which the hull is built are copies of like elements' compounds, so a missing competing phase is likelier than usual.", "In our tests on five chlorides and bromides, the gap in r²SCAN with a U was up to 1.5 eV too narrow. We have tested no fluoride, whose gap may be several eV too narrow.", "r²SCAN+U can choose the wrong magnetic order, or give one to a crystal that really has none."], "structure": {"cell": {"a": 6.133, "c": 15.37}, "sites": [["Cs", "2a", 0, 0, 0], ["Ra", "4d", 0, 0.5, 0.25], ["Cr", "4e", 0, 0, 0.3753], ["F", "2b", 0, 0, 0.5], ["F", "4e", 0, 0, 0.251], ["F", "16m", 0.2202, 0.2202, 0.3682]], "relaxed_in": "r²SCAN+U (U = 1 eV on Cr)", "starting_structure": "a guess, made by putting other elements into another crystal's structure, with its cell estimated from like compounds, by learned potentials and a fit to DFT's volumes"}, "values": {"refractive_index_at_long_wavelengths": 1.51, "electronic_permittivity": 2.27, "refractive_index_at_589_nm": 1.52, "refractive_index_at_589_nm_by_polarisation": {"across c": 1.52, "along c": 1.51}, "birefringence_at_long_wavelengths": 0.007, "birefringence_at_589_nm": 0.007, "abbe_number": 81, "onset_of_direct_absorption_at_1_per_μm_eV": 6.88, "onset_above_band_gap_eV": 1.02, "onset_of_direct_absorption_at_10_per_μm_eV": 6.91, "direct_absorption_at_589_nm_per_μm": 0, "efficiency_of_an_ideal_solar_cell_0.5_μm_thick_by_direct_absorption_percent": 0.0}, "ground_state": {"method": "r²SCAN+U", "program": "dft", "energy_above_hull_meV_per_atom": 0, "magnetic_order": "antiferromagnetic"}, "notes_on_the_results": {"notes": ["Every transition is moved up by 1.78 eV, which makes the least direct gap 5.91 eV, as in HSE06. The band gap in HSE06 is 5.86 eV, and without phonons nothing is absorbed between the two.", "The transition across r²SCAN+U's least direct gap, at the zone-boundary point k = (0, 0, 1), is forbidden or nearly so: its Kane energy 2|p|²/m is under 0.01 eV. No transition at that point up to 3.0 eV higher has a mean Kane energy of 1 eV.", "Direct absorption that is under 1 per μm, but can still matter in a thick piece, begins at the least direct gap of 5.91 eV.", "The polarisations' onsets lie close together: their spread, from where one reaches 1 per μm to where all do, is 0.07 eV.", "Up to 13 eV, the mean ε₂, smoothed by 0.1 eV, has peaks of 0.25 at 6.9 eV, 1.1 at 9.0 eV, 2.3 at 9.8 eV and 1.7 at 11.5 eV."]}, "run_times": {"this_property": ["HSE06 single point with band energies (16 atoms, 3×3×3 k-mesh, bands at 4 k-points, spin-polarised): 39 s on 32 vCPUs (Intel Xeon).", "r²SCAN+U single point with independent-particle optics, 2 runs (16 atoms, 147 k-points, spin-polarised): 1.9 min (1 k-point for the optics, 52 empty bands) and 18 min (78 empty bands, k·p interpolation between the k-points) on 4 vCPUs (Intel Xeon).", "Together these used 1.7 vCPU-hours."]}}